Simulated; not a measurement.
{"formula": "Sb2Te3", "space_group": "R-3m", "property": "point defect", "of": {"defect": "Te vacancy", "site": ["Te", "6c", 0, 0, 0.2148]}, "method": {"name": "DD-RSH-CAM supercell at one k-point, with the atoms relaxed from where r²SCAN+rVV10 left them after a search in PBEsol, and corrected for its size, with r²SCAN+rVV10's changes of energy in a larger supercell of 95 atoms", "program": "VASP 6.6.1, with our DFT code for the band gap and the permittivities, and pydefect 0.10.1 for the correction", "known_error": "Seven anion vacancies' levels were 0.2 eV from measured ones on average; those tests had no larger supercell and no relaxation in the hybrid."}, "notes": ["Those differ slightly, which adds to the error of any difference between the runs, and can by itself fail a check.", "An element's sites are numbered in the order in which the structure lists them.", "The remaining notes are on the crystal's structure and ground state.", "The ground state's two gaps alone don't show whether spin–orbit coupling has inverted the bands.", "Without spin–orbit coupling, a narrow gap in r²SCAN+rVV10 of a compound of Sb, Te, Hg or Tl can be too wide as well as too narrow.", "With spin–orbit coupling a gap in r²SCAN+rVV10 is usually too narrow, unless the bands are inverted, so it needn't be nearer the real one than the gap without."], "caution": "Some of these results are doubtful; see the notes after them.", "structure": {"cell": {"a": 4.284, "c": 30.999}, "sites": [["Sb", "6c", 0, 0, 0.3971], ["Te", "3a", 0, 0, 0], ["Te", "6c", 0, 0, 0.2148]], "relaxed_in": "r²SCAN+rVV10", "starting_structure": "a measured one from the Crystallography Open Database"}, "values": {"host_band_gap_eV": 0.3, "stable_charges": null, "transition_levels": [{"charges": "+2/0", "above_valence_band_eV": null, "below_conduction_band_eV": null}]}, "ground_state": {"method": "r²SCAN+rVV10", "program": "our DFT code", "energy_above_hull_meV_per_atom": 0, "magnetic_order": "none"}, "notes_on_the_results": {"notes": ["Charges from +2 to 0 were calculated, in a supercell of 50 atoms whose images lie 11.3 Å apart. There, at one mean-value k-point, away from Γ, VASP relaxed 14 defect structures with PBEsol, and then, with r²SCAN+rVV10, the best at each charge that the defect held. A relaxation stops, often at its first step in the second functional, once it is predicted to gain under 4 meV more in the first or 8 meV in the second, and that gain is counted. One that runs out of steps may have up to 50 meV left. The size correction (after Kumagai and Oba) uses a static permittivity of 26 to over 200 by axis, from our DFT code's perturbation theory with r²SCAN. That functional gives this crystal a direct gap of only 0.31 eV, so the permittivity is a rough one, from a coarse k-mesh that avoids the points of high symmetry. Each of two sites of Te had its own search through the charges. The numbers here are for the site Te2, on which the defect costs least in r²SCAN+rVV10, to within 0.1 eV, in mid-gap.", "VASP then relaxed the perfect cell and two of the defect's structures in DD-RSH-CAM, on the same lattice but without dispersion forces. The perfect cell's atoms moved by up to 0.05 Å, which gained 0.08 eV, and the defect's structures were given the same moves beforehand. The valence-band top is the perfect cell's highest level, moved by r²SCAN's step from its k-point to the true top. The gap of 0.30 eV is DD-RSH-CAM's by our DFT code on r²SCAN's structure, plus the 0.01 eV by which relaxing widened it at the cell's k-point. These values leave out spin–orbit coupling, which narrows the ground state's gap by 0.20 eV. DD-RSH-CAM's share of exact exchange falls from 100% at short range to 3% at long range, which is the inverse of the crystal's electronic permittivity, and is half way between at 0.4 Å.", "With r²SCAN+rVV10, VASP also relaxed the states that are stable or nearly so in a larger supercell, of 95 atoms whose images lie 14.9 Å apart, and corrected them likewise. That changed their energies by +0.02 eV at +2 and −0.05 eV at 0. DD-RSH-CAM wasn't run in that cell, and its energies at those charges are given the same changes.", "As the Fermi level rises through the gap, the defect's charge seems to go from +2 to 0. (+2/0) isn't settled: at a charge of +1, not every starting structure settled in the search for a distortion that traps its electron. Whatever that state's energy, the charges +2 and 0 cross 0.17 eV above the valence-band top and 0.13 eV below the conduction-band bottom. The charge of 0 may not be stable at all, since the state at a charge of +1 may lie lower. No negative state was found to be stable in the gap.", "Counting from the valence-band top, the study from r²SCAN+rVV10's energies, in HSE06's gap of 0.4 eV, has (+2/0) unsettled at 0.10 eV.", "At a charge of +2, its 3 nearest Sb (at first 2.99 Å away) move about 0.25 Å outwards. At a charge of 0, its 3 nearest Sb (at first 2.99 Å away) move by up to 0.2 Å outwards and 0.2 Å inwards.", "The defect's own relaxation in DD-RSH-CAM gained 0.04 eV at +2 and 0.04 eV at 0.", "No run was made at a negative charge, since the search stops where PBEsol shows no level of the defect's own for more electrons, so such a state isn't ruled out. Not every starting structure settled in the search for a distortion that traps an electron at a charge of +2, so a lower state at a charge of +1 may have been missed.", "The levels on the other site are only for information, and are from r²SCAN+rVV10's energies in the first supercell, counted from HSE06's valence-band top. On Te1 it costs 0.22 eV more in mid-gap, and has (+2/0) unsettled at 0.16 eV. So a lower state on another site may have been missed.", "The study in r²SCAN has these doubts, which the hybrid hasn't tested. With the Fermi level at the conduction-band bottom, Sb on Te's site and a distant vacancy of Sb together cost 2.0 eV less, so there this vacancy may turn into such a pair. A separate search, for the crystal's doping limits, found this defect lower in the first supercell, with a formation energy at the valence-band top of 1.77 eV at a charge of −2, though perhaps on another site. So a stable charge or a level may be missing or wrong here.", "The remaining notes are on the crystal's structure and ground state.", "Learned potentials relaxed some other structures of this formula and put them higher, and DFT didn't calculate them, so one may still be lower."]}, "run_times": {"this_property": ["Our DFT code, r²SCAN DFPT permittivity and Born charges with their ground state (5 atoms, 338 k-points, further k-points of its own for the field's response): 1.8 min on 16 vCPUs (Intel Xeon).", "Our DFT code, RPA@r²SCAN dielectric matrix at one q-point with its ground state (5 atoms, 4 k-points, 685 empty bands, 150 eV screening cutoff): 7 s on 16 vCPUs (AMD EPYC).", "Our DFT code, DD-RSH-CAM single point (5 atoms, 100 k-points): 27 s on 16 vCPUs (AMD EPYC).", "Our DFT code, DD-RSH-CAM's screened stand-in single point with band energies, 4 runs (5 atoms, 100 k-points): from 44 s (bands at 3 k-points) to 89 s (bands at 8 k-points) on 16 vCPUs (AMD EPYC), summing to 3.9 min.", "Our DFT code, r²SCAN single point, 2 runs (5 atoms): 3 s (64 k-points) and 5 s (338 k-points) on 4 vCPUs (AMD EPYC 9R45).", "Our DFT code, r²SCAN single point with band energies (5 atoms, 169 k-points, bands at 88 k-points): 3 s on 16 vCPUs (Intel Xeon).", "Our DFT code, r²SCAN single point with band energies, 4 runs (5 atoms): from 3 s (121 k-points, bands at 4 k-points) to 5 s (169 k-points, bands at 23 k-points) on 4 vCPUs, summing to 16 s.", "Our DFT code, HSE06 single point with band energies (5 atoms, 100 k-points, bands at 8 k-points): 64 s on 16 vCPUs (AMD EPYC).", "Our DFT code, r²SCAN DFPT permittivity and Born charges with their ground state (5 atoms, 50 k-points): 73 s on 4 vCPUs (AMD EPYC).", "Our DFT code, r²SCAN DFPT Γ-point phonons with their ground state (5 atoms, 50 k-points): 2.5 min on 4 vCPUs (AMD EPYC).", "pydefect, finite-size charge corrections, 12 runs: 2 to 4 s each on 4 vCPUs, summing to 29 s.", "Its runs, timed or not, include those on the perfect crystal, and the semilocal search for the defect's structures."]}}